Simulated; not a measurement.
{"formula": "La7ReCl12", "space_group": "R-3", "property": "refractive index and optical absorption", "method": {"name": "r²SCAN+rVV10 by independent particles, moved to HSE06's gap, without excitons, local fields, phonons or spin–orbit coupling", "program": "dft", "known_error": "We have no test on magnets, and in our tests on 54 other crystals with direct gaps over 1.2 eV, it missed the refractive index measured below the gap by 3% on average."}, "notes": ["In a magnet one shift for all transitions is crude, and those within an ion's own shell, which colour many such crystals, are missing. If p, d or f levels of Re form a band edge, spin–orbit coupling mixes them, which can brighten a weak or forbidden transition, though not one that parity forbids, and can shrink the spread between polarisations. r²SCAN+rVV10 misplaces the f levels of La, so the transitions from or to them are unreliable.", "The onsets share the error of HSE06's gap. We have no test on such magnets, and in our tests on 44 magnetic insulators of 3d metals HSE06 missed the measured gap by 0.7 eV on average.", "Coordinates of k are in the reciprocal axes of the conventional cell.", "The remaining notes are on the crystal's structure and ground state.", "r²SCAN+rVV10 can choose the wrong magnetic order, or give one to a crystal that really has none."], "caution": "Some of these results are doubtful; see the notes after them.", "structure": {"cell": {"a": 15.018, "c": 10.101}, "sites": [["La", "3a", 0, 0, 0], ["La", "18f", 0.0331, 0.1672, 0.3401], ["Re", "3b", 0, 0, 0.5], ["Cl", "18f", 0.0248, 0.5697, 0.1644], ["Cl", "18f", 0.0379, 0.1744, 0.8456]], "relaxed_in": "r²SCAN+rVV10", "starting_structure": "a calculated one from the Alexandria database"}, "values": {"refractive_index_at_long_wavelengths": 3.15, "electronic_permittivity": 9.9, "refractive_index_at_589_nm": 2.45, "refractive_index_at_589_nm_by_polarisation": {"across c": 2.56, "along c": 2.23}, "birefringence_at_long_wavelengths": 1.757, "birefringence_at_589_nm": 0.334, "abbe_number": null, "onset_of_direct_absorption_at_1_per_μm_eV": 0.45, "onset_above_band_gap_eV": 0.01, "onset_of_direct_absorption_at_10_per_μm_eV": 0.5, "direct_absorption_at_589_nm_per_μm": 11, "efficiency_of_an_ideal_solar_cell_0.5_μm_thick_by_direct_absorption_percent": 10.6}, "ground_state": {"method": "r²SCAN+rVV10", "program": "dft", "energy_above_hull_meV_per_atom": 68, "magnetic_order": "ferromagnetic", "kind_of_order_is_decided_in_this_method": false}, "notes_on_the_results": {"notes": ["Every transition is moved up by 0.19 eV, which makes the least direct gap 0.45 eV, as in HSE06. That is also its band gap, to within 0.02 eV.", "The transition across r²SCAN+rVV10's least direct gap, at the zone-boundary point k = (0.5, 0.5, 0), is forbidden or nearly so: its Kane energy 2|p|²/m is under 0.01 eV. The first transition at that point whose mean Kane energy is 1 eV or more lies 1.89 eV higher. But absorption is strong just above that gap, so the transition across the least direct gap doesn't describe the edge.", "Some polarisation reaches 1 per μm at 0.45 eV, and at 0.69 eV all of them do, a spread of 0.24 eV. By axis, it is first reached at 0.69 eV across c and 0.45 eV along c.", "Up to 7 eV, the mean ε₂, smoothed by 0.1 eV, has 6 peaks, of which the lowest in energy and the most prominent are 10 at 0.6 eV, 4.1 at 2.5 eV, 6.5 at 3.9 eV and 3.2 at 5.0 eV.", "Light of 589 nm lies above the direct gap, so the index there is the real part of a complex one, which we haven't tested and which can change fast with the wavelength. The mean index doesn't rise from 656 nm to 486, where it is 2.54 and 2.29, so it has no Abbe number.", "Sunlight (AM1.5G) offers 66.8 mA/cm² above the band gap of 0.44 eV, of which a film 500 nm thick on a mirror, with no reflection at its front, absorbs 61.4. With only the radiative loss of a perfect absorber with that gap, a film's efficiency would be 10.6%.", "Where absorption is strong near so narrow a direct gap, a small error in that gap changes the index greatly, even at long wavelengths. So the index, the permittivity and any birefringence may be far off.", "The remaining notes are on the crystal's structure and ground state.", "The magnetic order is undecided, since a rougher run with opposed spins, which are slight within the atomic spheres, ended near or below parallel spins and wasn't followed up.", "In r²SCAN+rVV10, a gap as narrow as this crystal's is often half the real one, or less."]}, "run_times": {"this_property": ["HSE06 single point with band energies, 2 runs (20 atoms, 3×3×3 k-mesh, spin-polarised): 2.6 min (bands at 5 k-points) and 3.0 min (bands at 9 k-points) on 32 vCPUs (Intel Xeon).", "PBEsol+U single point (20 atoms, 4 k-points, spin-polarised): 24 s on 4 vCPUs (Intel Xeon).", "HSE06 single point (20 atoms, 3×3×3 k-mesh, spin-polarised): 1.8 min on 32 vCPUs (Intel Xeon).", "r²SCAN+rVV10 single point with independent-particle optics (20 atoms, 4×4×4 k-mesh, 291 bands, k·p interpolation between the k-points, spin-polarised): 3.4 min on 16 vCPUs (Intel Xeon).", "r²SCAN+rVV10 single point with independent-particle optics (20 atoms, 4×4×4 k-mesh, 1 k-point for the optics, 116 empty bands, spin-polarised): 2.1 min on 16 vCPUs (Intel Xeon).", "Together these used 5.5 vCPU-hours."]}}